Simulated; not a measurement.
{"formula": "ScInS3", "space_group": "P2_1/m", "property": "band gap", "method": {"name": "HSE06, without phonons or spin–orbit coupling, but for the values that name the coupling", "program": "dft", "known_error": "In our tests on 150 semiconductors to which it gave 1 to 4 eV, HSE06 missed the measured gap by 0.3 eV on average, and was up to about 1 eV too narrow in ionic ones."}, "notes": ["HSE06's band edges were sought on its k-mesh, at points where the ground state's bands lie at or near their edges, and where its own levels pointed to a narrower gap. So a place that symmetry doesn't fix is usually taken from those bands, and is only rough.", "Coordinates of k are in the reciprocal axes of the conventional cell."], "caution": "The crystal's structure or ground state is in some doubt; see the notes after the results.", "structure": {"cell": {"a": 6.499, "b": 3.853, "c": 9.941, "beta": 99.94}, "sites": [["Sc", "2e", 0.0118, 0.25, 0.1623], ["In", "2e", 0.5109, 0.25, 0.702], ["S", "2e", 0.1509, 0.25, 0.7251], ["S", "2e", 0.3126, 0.25, 0.3809], ["S", "2e", 0.7738, 0.25, 0.9316]], "relaxed_in": "r²SCAN+rVV10", "starting_structure": "a calculated one from the Alexandria database"}, "values": {"band_gap_eV": 2.75, "gap_type": "indirect", "valence_top_at": "Γ", "conduction_bottom_at": "near k = (0.5, 0.43, 0)", "least_direct_gap_eV": 2.81, "least_direct_gap_at": "Γ", "band_gap_with_spin_orbit_eV": 2.75}, "ground_state": {"method": "r²SCAN+rVV10", "program": "dft", "energy_above_hull_meV_per_atom": 77, "band_gap_eV": 2.04, "magnetic_order": "none"}, "notes_on_the_results": {"notes": ["Spin–orbit coupling doesn't change the gap in r²SCAN on this structure, and so is taken not to change HSE06's.", "The remaining notes are on the crystal's structure and ground state.", "Another structure of this formula, one from Alexandria in space group Cmc2_1, lies 24 meV per atom below the crystal."]}, "run_times": {"this_property": ["HSE06 single point with band energies (10 atoms, 36 k-points, bands at 3 k-points): 14 s on 16 vCPUs (AMD EPYC).", "r²SCAN single point, 2 runs (10 atoms): 7 s (36 k-points) and 16 s (168 k-points) on 4 vCPUs.", "r²SCAN single point with band energies (10 atoms, 36 k-points, bands at 101 k-points): 8 s on 16 vCPUs (AMD EPYC).", "r²SCAN single point with band energies, 2 runs (10 atoms, 36 k-points): 8 s (bands at 28 k-points) and 12 s (bands at 15 k-points) on 4 vCPUs.", "r²SCAN+SOC single point with band energies (10 atoms, 36 k-points, with a search for the band edges over many further k-points): 7 s on 16 vCPUs (AMD EPYC).", "Together these used 11 vCPU-minutes.", "Of these, the runs added for a study of the band edges with spin–orbit coupling (methods run: r²SCAN, r²SCAN+SOC) used 6.9 vCPU-minutes.", "A calculation may also rest on runs that weren't added for it."]}}